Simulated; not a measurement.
{"material": "amorphous SiO₂/largely crystalline HfO₂ with an oxide layer of 75% Ti and 25% V", "family": "dipole layers between amorphous silica and largely crystalline hafnia", "design": {"dopant": "V", "codopant": "Ti", "share": 75}, "added_cations_1e14_per_cm2": {"Ti": 5.44, "V": 1.81}, "method": "Learned potentials made this structure. NEP89 quenched the two films, and PET-MAD relaxed them, and then, with every mass set to 25 u, melted the middle of the stack at 5000 K, held it at 3200 K for 4.5 ps, cooled it to 1400 K in 9 ps and then to 100 K, and relaxed it. r²SCAN at 500 eV (PAW, Γ point, dipole correction) then relaxed it for up to 12 steps, towards 0.12 eV/Å. Atoms tagged 0 stayed where the potentials put them, and those tagged 2 moved as one body. The undoped stacks' and crystalline oxides' values were calculated beforehand in the DFT code, with the same PAW files. A threshold shift is the vacuum step of a blank, which is the same stack with a layer of HfO₂, less this stack's.", "check_against_measurements": "This method missed its check: for six elements, differences between mean shifts were 0.32 V off, where 0.25 was allowed and predicting no change gives 0.44. That supports a large change's direction, and not its size. The other quantities are unchecked. Measured with Ti alone, in other stacks: about +0.25 V for 1 nm of its oxide (Maeng et al., Applied Physics Letters 96, 082905, 2010). No measured shift was compared for V.", "limits": "There is no silicon channel, gate metal or fixed charge, and the layer was put at the interface by hand. The potentials have no explicit long-range electrostatics. PET-MAD's energies favour large dipoles more than r²SCAN's do, so it probably exaggerates differences between layers. The slab's free faces can set its gap. The melt's height is fixed by an assumed volume for each oxide, which the added thickness mostly repeats.", "note": "This is one small glass. Its step scatters from glass to glass by 0.6 to 1.2 V, depending on the layer, so only the mean of many is a prediction. A state's shares are as the DFT code divides it among the atoms, and another division would give other shares.", "zero_of_the_shifts": "The blank only adds HfO₂ to HfO₂, which should shift nothing, yet its vacuum step lies 0.26 ± 0.05 V from that of the stack with no layer, for an unknown cause. So the zero of these shifts is unsure by about that much, and those from the blank were mostly more negative than the measured ones. This layer's mean shift is negative from the blank and positive from the stack with no layer, so the calculation doesn't show which way it moves a threshold.", "threshold_shift_of_all_cells_V": {"mean": -0.18, "standard_error": 0.066, "cells": 126, "mean_from_the_stack_with_no_layer": 0.095}, "r2SCAN": {"vacuum_step_hafnia_less_silica_eV": -1.498, "slab_gap_eV": 2.926, "highest_filled_state_shares": {"O": 0.95, "Si": 0.0, "Hf": 0.05, "Ti": 0.0, "V": 0.0}, "lowest_empty_state_shares": {"O": 0.25, "Si": 0.0, "Hf": 0.02, "Ti": 0.21, "V": 0.52}, "threshold_shift_V": 0.582, "largest_force_left_eV_per_angstrom": 0.083, "dopants": {"Ti": {"effective_coordination_number": 4.25, "oxygen_bond_angstrom": 1.874, "share_of_its_oxygens_on_Si": 0.12, "share_of_its_oxygens_on_Hf": 0.81}, "V": {"effective_coordination_number": 3.87, "oxygen_bond_angstrom": 1.71, "share_of_its_oxygens_on_Si": 0.38, "share_of_its_oxygens_on_Hf": 0.25}}, "Si_O_Si_bridges": 44, "oxygens_on_one_Si": 8, "O_O_bonds": 0}, "structure_from_the_learned_potentials": {"cell_angstrom": [10.5, 10.5, 30.0], "elements": "O O O O O O O O O O Si O O Si O Si O Si Si Si O O Si O Si Si O O O O O O O O O Si Si Si Si O O O O Si Si Si Si O O O O O O Si O Si Si Si O Si Si O O O Si O O O O O O O O O Hf O O Hf O O O O Hf Hf O Hf Hf O O O O O O O Hf Hf Hf O O O Hf O O O O Hf O O O O O Hf Hf O O O O Hf O O O Hf Hf O O Hf Hf O O O Hf O Hf O O Hf Hf O Hf O Hf O O O O O O O Ti O O Ti V Ti O O O O Ti O O Ti O O Ti O O V O", "tags": "1111110101100110011011001100011111101000000011001010110101000101010000002122121222221111211211111221122111122212122222112121221122222111112122111111111111111111111111111", "positions_angstrom": [[0.705, 3.19, 13.328], [0.026, 7.327, 16.661], [9.531, 10.115, 11.164], [1.448, 0.329, 10.09], [10.149, 4.587, 11.21], [8.541, 3.127, 12.627], [4.453, 9.65, 7.131], [9.464, 8.642, 13.158], [8.537, 1.467, 6.683], [8.912, 6.754, 11.418], [2.054, 2.239, 13.201], [7.376, 3.233, 5.37], [0.946, 4.693, 7.372], [5.937, 0.108, 12.467], [5.692, 0.025, 10.879], [6.876, 3.673, 9.293], [5.668, 2.308, 6.895], [4.864, 7.852, 12.734], [1.432, 1.894, 10.487], [7.638, 4.477, 6.411], [7.59, 4.682, 10.343], [6.957, 2.124, 9.812], [7.037, 1.801, 6.155], [3.736, 7.984, 9.19], [9.06, 10.157, 12.704], [10.424, 10.276, 9.86], [4.227, 7.091, 6.784], [0.634, 2.072, 6.963], [2.06, 8.692, 7.265], [0.943, 7.121, 11.782], [5.119, 1.343, 13.089], [3.243, 3.092, 13.943], [5.098, 6.998, 14.078], [10.46, 2.058, 11.171], [9.722, 2.111, 16.937], [10.15, 5.696, 7.395], [2.47, 6.609, 12.076], [1.544, 3.213, 7.701], [5.978, 0.838, 9.542], [6.539, 0.26, 5.778], [0.088, 8.867, 9.097], [5.784, 6.479, 8.76], [7.687, 3.846, 7.909], [4.573, 2.698, 8.021], [4.814, 2.58, 14.07], [4.627, 6.88, 9.987], [0.469, 8.68, 7.515], [9.09, 5.178, 6.27], [5.502, 7.361, 11.288], [5.279, 3.87, 8.935], [3.374, 6.031, 10.773], [10.352, 9.984, 6.739], [2.51, 2.223, 11.635], [10.006, 7.228, 12.553], [9.738, 0.863, 8.87], [10.076, 3.27, 12.144], [5.798, 6.813, 7.153], [9.03, 5.472, 10.416], [4.536, 1.378, 8.977], [9.944, 0.983, 7.269], [3.575, 8.362, 7.601], [5.824, 3.752, 13.54], [6.461, 5.6, 6.324], [1.947, 0.74, 13.775], [6.073, 9.755, 6.994], [5.369, 9.303, 13.163], [9.519, 5.755, 8.889], [6.605, 8.215, 6.842], [3.15, 3.108, 7.36], [6.627, 10.364, 8.41], [1.504, 2.949, 9.289], [10.481, 7.232, 6.998], [4.689, 1.323, 22.813], [8.028, 10.271, 16.17], [1.186, 8.044, 24.202], [1.184, 9.298, 22.619], [4.752, 0.139, 18.983], [6.435, 5.459, 23.102], [8.165, 7.457, 16.026], [1.189, 6.572, 22.815], [6.435, 4.085, 24.572], [8.183, 9.3, 22.62], [9.936, 5.461, 23.102], [4.688, 2.792, 24.204], [3.35, 2.756, 18.069], [1.111, 2.48, 17.523], [4.279, 7.372, 15.839], [8.316, 7.662, 18.899], [8.186, 6.575, 22.812], [9.416, 4.935, 16.342], [3.037, 0.067, 20.985], [1.189, 4.046, 22.622], [1.519, 3.91, 16.144], [6.497, 5.096, 20.926], [1.27, 4.527, 20.445], [1.223, 9.806, 20.134], [9.112, 8.891, 17.285], [2.938, 1.645, 24.63], [2.936, 4.085, 24.581], [10.203, 6.397, 13.967], [8.061, 9.056, 20.418], [9.931, 1.646, 24.63], [2.938, 6.896, 24.63], [0.023, 10.03, 16.051], [5.185, 2.384, 20.064], [4.976, 3.598, 17.084], [8.05, 2.266, 20.166], [6.436, 9.336, 24.578], [8.187, 1.328, 22.804], [4.686, 6.574, 22.811], [2.778, 8.418, 19.432], [9.934, 0.21, 23.103], [6.687, 1.182, 19.243], [6.435, 6.893, 24.629], [9.936, 6.896, 24.628], [4.692, 9.299, 22.617], [4.683, 4.047, 22.621], [2.936, 0.21, 23.102], [3.031, 5.477, 21.004], [6.056, 7.842, 20.125], [1.185, 1.322, 22.819], [4.576, 4.244, 20.526], [4.688, 8.044, 24.202], [0.359, 8.825, 18.586], [2.936, 9.337, 24.571], [8.186, 2.794, 24.198], [4.532, 9.189, 20.32], [6.486, 10.336, 20.932], [8.186, 4.052, 22.616], [6.441, 1.643, 24.627], [8.185, 8.044, 24.203], [9.935, 4.087, 24.574], [6.438, 0.207, 23.102], [1.272, 6.035, 19.012], [9.859, 10.026, 20.903], [8.281, 4.133, 20.502], [6.562, 6.479, 18.659], [6.691, 2.504, 17.715], [1.186, 2.796, 24.207], [7.988, 2.741, 15.225], [2.937, 5.458, 23.107], [9.931, 9.337, 24.575], [9.93, 5.188, 21.027], [0.393, 3.399, 19.143], [5.021, 5.035, 18.719], [2.797, 2.992, 20.611], [6.67, 4.753, 16.55], [4.178, 4.994, 15.783], [2.485, 5.009, 15.175], [8.053, 10.186, 18.778], [3.154, 9.025, 15.69], [3.399, 1.606, 19.547], [9.446, 6.432, 15.594], [1.84, 10.293, 15.385], [1.618, 0.937, 19.06], [8.014, 4.862, 18.668], [3.263, 7.968, 12.479], [9.661, 0.707, 13.775], [8.02, 3.765, 17.054], [7.51, 0.095, 12.734], [5.545, 7.476, 17.313], [1.572, 7.379, 18.027], [7.96, 5.314, 14.176], [2.466, 6.594, 16.472], [9.182, 0.916, 15.565], [5.014, 2.273, 15.612], [2.428, 5.668, 13.411], [7.545, 3.787, 13.912], [2.147, 1.103, 16.426]]}, "structure_after_r2SCAN": {"cell_angstrom": [10.5, 10.5, 30.0], "elements": "O O O O O O O O O O Si O O Si O Si O Si Si Si O O Si O Si Si O O O O O O O O O Si Si Si Si O O O O Si Si Si Si O O O O O O Si O Si Si Si O Si Si O O O Si O O O O O O O O O Hf O O Hf O O O O Hf Hf O Hf Hf O O O O O O O Hf Hf Hf O O O Hf O O O O Hf O O O O O Hf Hf O O O O Hf O O O Hf Hf O O Hf Hf O O O Hf O Hf O O Hf Hf O Hf O Hf O O O O O O O Ti O O Ti V Ti O O O O Ti O O Ti O O Ti O O V O", "tags": "1111110101100110011011001100011111101000000011001010110101000101010000002122121222221111211211111221122111122212122222112121221122222111112122111111111111111111111111111", "positions_angstrom": [[0.937, 3.188, 13.258], [0.44, 7.24, 16.561], [9.644, 10.086, 11.148], [1.536, 0.308, 9.976], [10.249, 4.51, 11.131], [8.738, 3.064, 12.621], [4.453, 9.65, 7.131], [9.627, 8.587, 13.131], [8.537, 1.467, 6.683], [9.032, 6.681, 11.438], [2.29, 2.242, 13.132], [7.376, 3.233, 5.37], [0.946, 4.693, 7.372], [6.094, 0.085, 12.44], [5.799, -0.019, 10.866], [6.876, 3.673, 9.293], [5.668, 2.308, 6.895], [4.993, 7.874, 12.7], [1.572, 1.85, 10.445], [7.638, 4.477, 6.411], [7.632, 4.652, 10.353], [6.952, 2.125, 9.807], [7.037, 1.801, 6.155], [3.736, 7.984, 9.19], [9.213, 10.097, 12.686], [10.486, 10.29, 9.827], [4.227, 7.091, 6.784], [0.634, 2.072, 6.963], [2.06, 8.692, 7.265], [1.093, 7.078, 11.736], [5.342, 1.389, 12.984], [3.499, 3.105, 13.852], [5.348, 6.958, 13.974], [10.634, 1.973, 11.194], [10.147, 2.027, 16.878], [10.15, 5.696, 7.395], [2.613, 6.585, 12.082], [1.544, 3.213, 7.701], [5.978, 0.838, 9.542], [6.539, 0.26, 5.778], [0.088, 8.867, 9.097], [5.784, 6.479, 8.76], [7.687, 3.846, 7.909], [4.573, 2.698, 8.021], [5.067, 2.593, 13.996], [4.678, 6.911, 9.972], [0.469, 8.68, 7.515], [9.09, 5.178, 6.27], [5.586, 7.446, 11.227], [5.279, 3.87, 8.935], [3.504, 6.015, 10.784], [10.352, 9.984, 6.739], [2.699, 2.169, 11.552], [10.161, 7.181, 12.512], [9.738, 0.863, 8.87], [10.26, 3.226, 12.11], [5.798, 6.813, 7.153], [9.089, 5.412, 10.415], [4.536, 1.378, 8.977], [9.944, 0.983, 7.269], [3.575, 8.362, 7.601], [6.09, 3.774, 13.53], [6.461, 5.6, 6.324], [2.204, 0.761, 13.753], [6.073, 9.755, 6.994], [5.443, 9.333, 13.166], [9.519, 5.755, 8.889], [6.605, 8.215, 6.842], [3.15, 3.108, 7.36], [6.627, 10.364, 8.41], [1.504, 2.949, 9.289], [10.481, 7.232, 6.998], [5.187, 1.157, 22.731], [8.41, 10.202, 16.134], [1.684, 7.878, 24.12], [1.682, 9.132, 22.537], [5.225, 0.011, 18.886], [6.933, 5.293, 23.02], [8.534, 7.376, 16.051], [1.687, 6.406, 22.732], [6.933, 3.918, 24.49], [8.681, 9.134, 22.537], [10.434, 5.295, 23.02], [5.186, 2.626, 24.122], [3.788, 2.659, 18.005], [1.54, 2.354, 17.469], [4.656, 7.298, 15.784], [8.788, 7.559, 18.835], [8.684, 6.409, 22.73], [9.821, 4.824, 16.249], [3.526, -0.067, 20.898], [1.687, 3.88, 22.54], [1.923, 3.801, 16.102], [6.989, 4.949, 20.862], [1.757, 4.407, 20.375], [1.698, 9.697, 20.053], [9.538, 8.821, 17.216], [3.436, 1.478, 24.548], [3.434, 3.919, 24.498], [10.454, 6.362, 13.913], [8.535, 8.943, 20.343], [10.429, 1.48, 24.547], [3.436, 6.73, 24.548], [0.405, 9.966, 15.966], [5.655, 2.247, 19.982], [5.378, 3.531, 17.008], [8.508, 2.153, 20.056], [6.934, 9.17, 24.496], [8.685, 1.162, 22.722], [5.184, 6.408, 22.729], [3.236, 8.302, 19.339], [10.432, 0.044, 23.021], [7.153, 1.069, 19.135], [6.933, 6.727, 24.547], [10.434, 6.73, 24.546], [5.19, 9.133, 22.535], [5.181, 3.881, 22.539], [3.434, 0.044, 23.02], [3.529, 5.343, 20.922], [6.516, 7.715, 20.023], [1.683, 1.156, 22.737], [5.075, 4.11, 20.455], [5.186, 7.878, 24.12], [0.813, 8.735, 18.504], [3.434, 9.171, 24.489], [8.684, 2.628, 24.116], [5.01, 9.071, 20.224], [6.96, 10.211, 20.838], [8.684, 3.886, 22.534], [6.939, 1.477, 24.545], [8.683, 7.878, 24.121], [10.433, 3.921, 24.492], [6.936, 0.041, 23.02], [1.717, 5.934, 18.956], [10.344, 9.903, 20.829], [8.769, 4.012, 20.414], [7.024, 6.387, 18.54], [7.084, 2.406, 17.618], [1.684, 2.629, 24.124], [8.356, 2.681, 15.191], [3.435, 5.291, 23.025], [10.429, 9.171, 24.492], [10.419, 5.054, 20.953], [0.864, 3.271, 19.095], [5.496, 4.925, 18.655], [3.29, 2.865, 20.546], [7.081, 4.674, 16.481], [4.562, 4.935, 15.723], [2.845, 4.937, 15.139], [8.544, 10.083, 18.71], [3.502, 8.927, 15.63], [3.874, 1.486, 19.466], [9.812, 6.356, 15.566], [2.215, 10.216, 15.312], [2.084, 0.824, 18.992], [8.463, 4.759, 18.592], [3.38, 7.951, 12.514], [9.886, 0.653, 13.7], [8.433, 3.667, 16.988], [7.658, 0.004, 12.748], [5.946, 7.378, 17.24], [2.017, 7.292, 17.983], [8.259, 5.278, 14.145], [2.868, 6.503, 16.438], [9.538, 0.859, 15.507], [5.301, 2.227, 15.521], [2.62, 5.638, 13.409], [7.806, 3.76, 13.922], [2.583, 0.966, 16.4]]}, "run_times": ["melt and quench of 2 cells with the learned potential PET-MAD, 64 runs (169 atoms): 1,965 to 6,290 s each on 4 vCPUs (AMD EPYC, Intel Xeon).", "r²SCAN relaxation, 128 runs (169 atoms): 113 to 1,026 s each on 16 vCPUs (AMD EPYC, Intel Xeon).", "HSE06 single point, 4 runs (169 atoms): 698 to 1,092 s each on 16 vCPUs (AMD EPYC, Intel Xeon)."]}